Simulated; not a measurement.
{"formula": "Y5Si3", "space_group": "P6_3/mcm", "property": "relaxed structure and ground state", "method": {"name": "revPBE+D3", "program": "dft", "in_general": "The crystal is relaxed with density functional theory in a plane-wave PAW code, using revPBE+D3, with spin. That is revPBE, a GGA functional, with the D3(BJ) correction for dispersion forces. DFT starts from a learned potential's guess (PET-MAD or PET-OMat) where that lies near the starting structure, and from the starting structure too where the guess goes far. A few collinear magnetic orders are tried wherever a moment survives, and the relaxation keeps the starting symmetry unless such an order lowers it. All this is at 0 K, for perfectly ordered crystals, without zero-point energy, spin–orbit coupling or a Hubbard U."}, "structure": {"cell": {"a": 8.349, "c": 6.243}, "sites": [["Y", "4d", "1/3", "2/3", 0], ["Y", "6g", 0.2425, 0, 0.25], ["Si", "6g", 0.6048, 0, 0.25]], "relaxed_in": "revPBE+D3", "starting_structure": "a calculated one from the Materials Project", "before_relaxation": {"space_group": "P6_3/mcm", "cell": {"a": 8.453, "c": 6.401}, "sites": [["Y", "4d", "1/3", "2/3", 0], ["Y", "6g", 0.2434, 0, 0.25], ["Si", "6g", 0.6061, 0, 0.25]]}}, "values": {"volume_Å3_per_atom": 23.56, "density_g_per_cm3": 4.66, "formation_energy_eV_per_atom": -0.799, "band_gap_eV": 0.0, "magnetic_order": "none"}, "notes_on_the_results": {"notes": ["Relaxed Y₅Si₃: space group P6_3/mcm, 16 atoms in the primitive cell, 23.56 Å³ per atom, 4.66 g/cm³", "Neighbours: Y1 has 6 Si at 3.00 Å and 8 Y (2 at 3.12 and 6 at 3.59 Å). Y2 has 5 Si (2 at 2.88, 1 at 3.02 and 2 at 3.37 Å) and 10 Y (2 at 3.51, 4 at 3.59 and 4 at 3.72 Å). Si has 9 Y at 2.88 to 3.37 Å. The shortest Si–Si distance is 3.58 Å.", "Formation energy: −0.799 eV per atom, from hcp Y (space group P6_3/mmc) and Si (space group Fd-3m).", "Magnetism: no moments. No lower state came from starting with parallel or opposed spins.", "Band gap (revPBE+D3): none, so it is a metal. The density of states at the Fermi level, averaged over about 0.1 eV, is 0.55 per eV per atom."]}, "run_times": {"this_calculation": ["revPBE+D3 single point, 9 runs (16 atoms): from 8 s (150 k-points, light settings) to 38 s (150 k-points, spin-polarised, light settings) on 4 vCPUs, summing to 2.4 min.", "revPBE+D3 single point, 2 runs (spin-polarised, light settings): 14 s (16 atoms, 150 k-points) and 31 s (32 atoms, 75 k-points) on 16 vCPUs (AMD EPYC).", "revPBE+D3 relaxation (16 atoms, 150 k-points, 6 steps): 16 s on 16 vCPUs (AMD EPYC).", "revPBE+D3 single point with band energies (16 atoms, 175 k-points, bands at 78 k-points): 21 s on 16 vCPUs (AMD EPYC).", "s-dftd3, D3 dispersion energies at several volumes (16 atoms): 1 s on 4 vCPUs (AMD EPYC).", "Together these used 32 vCPU-minutes."]}}